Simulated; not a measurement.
{"formula": "CaFe2(P2O7)2", "space_group": "P-1", "property": "phonon spectrum", "method": {"name": "harmonic phonons by finite displacements in r²SCAN+U", "program": "The DFT code for the forces and phonopy 4.13 for the interpolation, with our own scripts for the force constants and sums", "known_error": "In our tests of r²SCAN on magnetic insulators, mostly with a U, the highest optical frequency at Γ, without any longitudinal shift, was typically 1% from the measured one and at worst 35% (17 crystals), and the entropy, which lacks the spins' part, up to 22% too low (4)."}, "notes": ["The force constants are from frozen waves at 8 distinct wavevectors, on a superlattice that is at least 9 Å across.", "The LO–TO splitting is from Born charges and ε∞ found by perturbation theory with PBEsol+U, on the crystal as relaxed in PBEsol+U, with a U of 3.5 eV on Fe, so the longitudinal modes and the highest frequency are less sure than the rest.", "The optical frequencies at Γ are without the shift of the longitudinal modes.", "On a superlattice under 10 Å across the displacements may be off by 5% or more, since it has few of the long waves on which they rest.", "The sums over the modes are given whether or not the crystal survives to each temperature, and leave out anharmonicity, thermal expansion and the spins' part.", "The forces are those of its calculated ferrimagnetic order at 0 K.", "An instability between the calculated wavevectors could be missed, as could a weak one to a uniform strain.", "The Debye temperature is that of a Debye spectrum with the same mean frequency, and can lie far from the usual one, which rests on the sound waves.", "The dispersion's lines are in the reciprocal axes of the conventional cell, and run from Γ up to the wave that doubles the primitive cell. A point with * is interpolated, which is least sure for the lowest branches, and can make a real mode imaginary. At ζ = 0 the longitudinal modes have their shift for that direction. On a superlattice under 10 Å across, a low mode with * can be off by half or more, as one was in our test of HfVGe.", "Wavevectors q are in the reciprocal axes of the conventional cell.", "The remaining notes are on the crystal's structure and ground state.", "In our tests on oxides, the gap in r²SCAN with a U missed measured ones by 0.5 eV on average, and was about as often too wide as too narrow.", "r²SCAN+U can choose the wrong magnetic order, or give one to a crystal that really has none."], "values": {"has_imaginary_modes": false, "highest_frequency_cm-1": 1282, "optical_frequencies_at_gamma_cm-1": [73, 94, 98, 132, 137, 138, 153, 164, 179, 187, 195, 202, 208, 218, 227, 231, 240, 245, 255, 257, 274, 299, 313, 324, 348, 356, 394, 404, 406, 419, 439, 452, 484, 484, 512, 518, 526, 528, 549, 560, 566, 596, 613, 619, 738, 752, 936, 944, 990, 1016, 1020, 1031, 1047, 1047, 1097, 1112, 1146, 1154, 1169, 1255], "highest_longitudinal_frequency_at_gamma_cm-1": 1280, "frequencies_at_zone_boundary_cm-1": {"q = (0, 0, 1/2)": [45, 70, 72, 83, 91, 102, 117, 119, 146, 154, 167, 177, 178, 197, 198, 207, 218, 234, 240, 244, 247, 267, 269, 276, 288, 321, 332, 352, 353, 401, 404, 414, 430, 450, 452, 484, 488, 515, 519, 521, 524, 550, 556, 578, 595, 620, 621, 746, 748, 936, 946, 1012, 1021, 1033, 1034, 1051, 1055, 1104, 1109, 1145, 1156, 1244, 1252], "q = (0, 1/2, 0)": [68, 81, 89, 93, 104, 113, 127, 151, 152, 155, 167, 176, 187, 195, 200, 205, 218, 219, 221, 236, 253, 262, 271, 279, 289, 304, 304, 348, 354, 387, 406, 412, 427, 444, 456, 488, 489, 519, 520, 543, 544, 551, 566, 577, 595, 628, 630, 727, 747, 937, 968, 992, 1025, 1030, 1035, 1045, 1073, 1105, 1113, 1152, 1161, 1218, 1259], "q = (0, 1/2, 1/2)": [69, 77, 84, 90, 102, 122, 125, 147, 149, 162, 178, 179, 187, 193, 198, 198, 211, 219, 220, 238, 260, 264, 272, 277, 283, 297, 322, 350, 353, 376, 395, 418, 423, 440, 448, 486, 488, 520, 522, 542, 546, 550, 564, 572, 603, 610, 642, 729, 743, 939, 959, 1005, 1014, 1032, 1032, 1044, 1089, 1105, 1110, 1162, 1170, 1185, 1264], "q = (1/2, 0, 0)": [72, 100, 110, 113, 119, 120, 139, 156, 166, 170, 174, 181, 182, 200, 203, 205, 213, 221, 236, 237, 249, 262, 264, 276, 288, 304, 304, 338, 341, 364, 373, 408, 419, 431, 441, 479, 492, 513, 534, 550, 552, 559, 568, 588, 593, 618, 618, 732, 740, 934, 943, 999, 1013, 1027, 1032, 1061, 1062, 1114, 1146, 1163, 1163, 1200, 1259], "q = (1/2, 1/2, 1/2)": [73, 92, 100, 116, 116, 128, 134, 136, 145, 168, 174, 179, 188, 194, 201, 205, 213, 213, 221, 249, 255, 261, 267, 276, 295, 304, 317, 335, 338, 373, 390, 411, 413, 435, 440, 485, 492, 512, 518, 533, 534, 553, 558, 588, 603, 613, 635, 743, 747, 934, 942, 986, 1019, 1027, 1041, 1050, 1055, 1115, 1142, 1147, 1166, 1202, 1267], "q = (1/2, 0, 1/2)": [77, 90, 103, 118, 120, 124, 147, 159, 162, 166, 172, 176, 188, 199, 200, 210, 211, 212, 237, 240, 243, 269, 272, 279, 290, 299, 311, 325, 349, 351, 385, 403, 428, 433, 441, 483, 486, 516, 528, 533, 554, 561, 571, 583, 606, 615, 617, 735, 739, 934, 941, 988, 1009, 1036, 1039, 1061, 1068, 1115, 1154, 1155, 1171, 1179, 1261], "q = (1/2, 1/2, 0)": [86, 94, 94, 103, 111, 119, 136, 139, 143, 148, 159, 177, 190, 200, 204, 211, 213, 226, 226, 233, 250, 264, 268, 280, 296, 314, 332, 338, 342, 363, 396, 401, 421, 430, 451, 484, 486, 507, 520, 534, 541, 542, 563, 583, 602, 613, 634, 737, 752, 933, 944, 1004, 1018, 1025, 1029, 1043, 1052, 1115, 1140, 1153, 1174, 1197, 1272]}, "dispersion_cm-1": {"(ζ, 0, 0)": {"ζ = 0": [0, 0, 0, 84, 94, 101, 132, 137, 140, 153, 165, 179, 191, 195, 202, 211, 218, 228, 233, 240, 245, 256, 258, 291, 309, 313, 339, 348, 356, 394, 406, 413, 420, 452, 457, 484, 484, 512, 518, 526, 549, 549, 566, 567, 596, 619, 621, 738, 752, 936, 950, 995, 1016, 1020, 1031, 1047, 1073, 1112, 1125, 1146, 1164, 1233, 1255], "ζ = 1/4*": [56, 76, 85, 94, 111, 115, 133, 139, 143, 158, 171, 179, 190, 199, 203, 204, 213, 222, 235, 238, 246, 262, 273, 288, 295, 306, 317, 347, 349, 375, 393, 407, 421, 435, 452, 480, 491, 511, 526, 538, 546, 561, 563, 584, 597, 612, 626, 734, 745, 934, 948, 994, 1015, 1024, 1038, 1051, 1067, 1110, 1141, 1150, 1164, 1216, 1258], "ζ = 1/2": [72, 100, 110, 113, 119, 120, 139, 156, 166, 170, 174, 181, 182, 200, 203, 205, 213, 221, 236, 237, 249, 262, 264, 276, 288, 304, 304, 338, 341, 364, 373, 408, 419, 431, 441, 479, 492, 513, 534, 550, 552, 559, 568, 588, 593, 618, 618, 732, 740, 934, 943, 999, 1013, 1027, 1032, 1061, 1062, 1114, 1146, 1163, 1163, 1200, 1259]}, "(0, ζ, 0)": {"ζ = 0": [0, 0, 0, 75, 94, 102, 132, 137, 140, 153, 167, 179, 188, 195, 202, 215, 218, 228, 231, 240, 245, 256, 266, 293, 302, 313, 340, 348, 357, 394, 404, 406, 425, 447, 452, 484, 484, 512, 518, 526, 549, 551, 566, 571, 597, 619, 629, 739, 752, 936, 964, 993, 1016, 1031, 1035, 1047, 1071, 1103, 1112, 1146, 1159, 1229, 1255], "ζ = 1/4*": [40, 49, 77, 90, 100, 118, 125, 130, 142, 157, 167, 176, 190, 192, 205, 206, 218, 222, 226, 237, 254, 260, 270, 283, 301, 309, 317, 347, 357, 390, 401, 419, 421, 444, 455, 482, 492, 515, 518, 532, 548, 551, 570, 572, 596, 623, 630, 733, 750, 937, 966, 992, 1021, 1031, 1035, 1046, 1072, 1104, 1113, 1149, 1160, 1223, 1257], "ζ = 1/2": [68, 81, 89, 93, 104, 113, 127, 151, 152, 155, 167, 176, 187, 195, 200, 205, 218, 219, 221, 236, 253, 262, 271, 279, 289, 304, 304, 348, 354, 387, 406, 412, 427, 444, 456, 488, 489, 519, 520, 543, 544, 551, 566, 577, 595, 628, 630, 727, 747, 937, 968, 992, 1025, 1030, 1035, 1045, 1073, 1105, 1113, 1152, 1161, 1218, 1259]}, "(0, 0, ζ)": {"ζ = 0": [0, 0, 0, 77, 94, 104, 137, 137, 141, 153, 167, 179, 188, 195, 208, 215, 218, 227, 235, 240, 245, 256, 264, 282, 308, 313, 336, 348, 356, 394, 406, 415, 425, 452, 453, 484, 485, 512, 518, 526, 529, 549, 561, 566, 603, 618, 619, 742, 752, 936, 944, 1016, 1019, 1031, 1035, 1047, 1055, 1100, 1112, 1146, 1155, 1237, 1255], "ζ = 1/4*": [38, 48, 60, 72, 83, 101, 126, 135, 144, 162, 165, 175, 185, 195, 201, 208, 223, 231, 235, 243, 247, 260, 266, 280, 297, 319, 334, 349, 355, 397, 405, 416, 427, 451, 453, 484, 487, 514, 518, 525, 526, 549, 558, 572, 600, 619, 620, 743, 751, 936, 945, 1014, 1021, 1031, 1035, 1049, 1055, 1101, 1111, 1146, 1155, 1240, 1254], "ζ = 1/2": [45, 70, 72, 83, 91, 102, 117, 119, 146, 154, 167, 177, 178, 197, 198, 207, 218, 234, 240, 244, 247, 267, 269, 276, 288, 321, 332, 352, 353, 401, 404, 414, 430, 450, 452, 484, 488, 515, 519, 521, 524, 550, 556, 578, 595, 620, 621, 746, 748, 936, 946, 1012, 1021, 1033, 1034, 1051, 1055, 1104, 1109, 1145, 1156, 1244, 1252]}}, "density_of_states": {"bin_width_cm-1": 100, "percent_of_modes": [5, 17, 17, 9, 10, 12, 4, 3, 0, 4, 9, 7, 2]}, "mean_frequency_cm-1": 501, "mean_frequency_by_element_cm-1": {"Ca": 159, "Fe": 253, "P": 643, "O": 520}, "debye_temperature_of_the_mean_frequency_K": 961, "widest_gap_cm-1": 179, "branch_groups": [{"branches": 35, "range_cm-1": [0, 471], "kinetic_energy_percent": {"O": 65, "Fe": 16, "P": 11}}, {"branches": 2, "range_cm-1": [478, 495], "kinetic_energy_percent": {"O": 80, "P": 17}}, {"branches": 10, "range_cm-1": [507, 642], "kinetic_energy_percent": {"O": 71, "P": 25}}, {"branches": 2, "range_cm-1": [727, 753], "kinetic_energy_percent": {"P": 56, "O": 44}}, {"branches": 2, "range_cm-1": [932, 970], "kinetic_energy_percent": {"O": 81, "P": 19}}, {"branches": 12, "range_cm-1": [986, 1282], "kinetic_energy_percent": {"O": 69, "P": 31}}], "zero_point_energy_meV_per_atom": 93.2, "vibrational_free_energy_meV_per_atom": {"50 K": 93, "100 K": 92, "200 K": 84, "298 K": 71, "600 K": -1, "1000 K": -149}, "vibrational_entropy_J_per_K_mol_atoms": {"50 K": 1.0, "100 K": 3.9, "200 K": 10.4, "298 K": 16.1, "600 K": 29.3, "1000 K": 40.8}, "isochoric_heat_capacity_J_per_K_mol_atoms": {"50 K": 2.3, "100 K": 6.5, "200 K": 12.5, "298 K": 16.1, "600 K": 21.4, "1000 K": 23.5}, "isochoric_specific_heat_at_298_K_J_per_g_K": 0.677, "mean_on_site_force_constant_N_per_m": {"Ca": 77, "Fe": 274, "P": 1011, "O": 367}, "rms_displacement_along_one_axis_at_298_K_Å": {"Ca": 0.118, "Fe": 0.074, "P": 0.071, "O": 0.097}, "rms_displacement_along_one_axis_at_0_K_Å": {"Ca": 0.058, "Fe": 0.04, "P": 0.04, "O": 0.059}, "rms_displacement_by_axis_at_298_K_Å": {"Ca": {"a": 0.143, "b": 0.089, "c": 0.118}, "Fe": {"a": 0.073, "b": 0.073, "c": 0.076}, "P": {"a": 0.07, "b": 0.069, "c": 0.075}, "O": {"a": 0.096, "b": 0.098, "c": 0.097}}}, "structure": {"cell": {"a": 4.794, "b": 7.06, "c": 7.817, "alpha": 89.41, "beta": 88.05, "gamma": 72.41}, "sites": [["Ca", "1a", 0, 0, 0], ["Fe", "1b", 0, 0, 0.5], ["Fe", "1e", 0.5, 0.5, 0], ["P", "2i", 0.0408, 0.3802, 0.2452], ["P", "2i", 0.3852, 0.2189, 0.7112], ["O", "2i", 0.0912, 0.2039, 0.3612], ["O", "2i", 0.1014, 0.6604, 0.9191], ["O", "2i", 0.1842, 0.0863, 0.7224], ["O", "2i", 0.1885, 0.438, 0.6615], ["O", "2i", 0.3188, 0.4331, 0.2076], ["O", "2i", 0.385, 0.8276, 0.4295], ["O", "2i", 0.5071, 0.2289, 0.8902]], "relaxed_in": "r²SCAN+U (U = 2.5 eV on Fe)", "starting_structure": "a guess, made by putting other elements into another crystal's structure, and relaxing or resizing it with learned potentials"}, "ground_state": {"method": "r²SCAN+U", "program": "dft", "energy_above_hull_meV_per_atom": 0, "magnetic_order": "ferrimagnetic"}, "notes_on_the_results": {"notes": ["The zone's boundary is listed only where a wave doubles the cell. The softest mode there has 65% of its kinetic energy on O, 16% on P and 15% on Ca. O moves furthest.", "The remaining notes are on the crystal's structure and ground state.", "Its opposed Fe moments are equal, as in an antiferromagnet, and it counts as ferrimagnetic only because no symmetry relates their sites."]}, "run_times": {"this_property": ["r²SCAN+U single point, 309 runs (spin-polarised): from 13 s (21 atoms, 96 k-points) to 3.4 min (42 atoms, 48 k-points) on 16 vCPUs, summing to 4.2 h.", "PBEsol+U single point (21 atoms, 48 k-points, spin-polarised): 29 s on 4 vCPUs (Intel Xeon).", "PBEsol+U single point (21 atoms, 160 k-points, spin-polarised): 17 s on 16 vCPUs (AMD EPYC).", "PBEsol+U relaxation (21 atoms, 48 k-points, spin-polarised, 7 steps): 20 s on 16 vCPUs (AMD EPYC).", "PBEsol+U single point with band energies, 3 runs (21 atoms, 160 k-points, spin-polarised): from 18 s (bands at 15 k-points) to 29 s (bands at 155 k-points) on 16 vCPUs (AMD EPYC), summing to 74 s.", "PBEsol+U DFPT permittivity and Born charges with their ground state (21 atoms, 60 k-points, further k-points of its own for the field's response, spin-polarised): 62 s on 16 vCPUs (AMD EPYC).", "phonopy, phonon spectrum and thermal properties from given force constants (21 atoms): 10 s on 4 vCPUs (AMD EPYC).", "phonopy, phonon density of states from given force constants (21 atoms): 6 s on 4 vCPUs (AMD EPYC).", "phonopy, phonon dispersion from given force constants (21 atoms): 1 s on 4 vCPUs (AMD EPYC).", "Together these used 67 vCPU-hours."]}}